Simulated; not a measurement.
{"formula": "ZrIr4Sn6", "space_group": "I-42m", "property": "Mössbauer parameters", "of": {"nucleus": "119Sn"}, "method": {"name": "r²SCAN", "program": "dft", "known_error": "In our tests its isomer shifts missed 27 measured ones by 0.12 mm/s on average, and its splittings were typically a quarter off, and too large for tin(II)."}, "notes": ["The parameters are for atoms at rest. Velocities are for the γ ray of 23.87 keV. The splitting has the sign of eQVzz, for the excited level's tabulated quadrupole moment Q of −132 mb (Stone, IAEA, INDC(NDS)-0833, 2021). A site's number counts its element's sites in the structure's order.", "The isomer shift is against CaSnO₃ or SnO₂, from the density at the nucleus by a straight line that is fitted to the measured shifts of 27 sites. How well it ranks similar crystals hasn't been tested.", "Spin–orbit coupling is left out, which can move the gradients at and beside Ir and Sn. In our tests it moved some heavy elements' by next to nothing, and Bi's in Bi₂Se₃ by over half."], "structure": {"cell": {"a": 6.936, "c": 9.648}, "sites": [["Zr", "2a", 0, 0, 0], ["Ir", "8i", 0.1945, 0.1945, 0.4282], ["Sn", "4c", 0, 0.5, 0], ["Sn", "8i", 0.1523, 0.1523, 0.7098]], "relaxed_in": "r²SCAN", "starting_structure": "a guess, made by putting other elements into a known structure and scaling its cell"}, "values": {"sites": {"Sn1": {"isomer_shift_mm_per_s": 1.63, "quadrupole_splitting_mm_per_s": -2.82, "Vzz_1e21_V_per_m2": 33.3, "asymmetry": 0.35, "Vzz_axis": "along c"}, "Sn2": {"isomer_shift_mm_per_s": 1.69, "quadrupole_splitting_mm_per_s": 1.66, "Vzz_1e21_V_per_m2": -19.9, "asymmetry": 0.11, "Vzz_axis": "towards a neighbouring Ir"}}, "mean_isomer_shift_mm_per_s": 1.67}, "ground_state": {"method": "r²SCAN", "program": "dft", "energy_above_hull_meV_per_atom": 147, "magnetic_order": "none"}, "notes_on_the_results": {"notes": ["By Löwdin's projections, Sn1's valence shell holds 1.38 s and 2.66 p electrons, of which the p orbital along the axis of Vzz holds 0.66 electrons, and the two across it 1.00 each on average; Sn2's valence shell holds 1.41 s and 2.69 p electrons, of which the p orbital along the axis of Vzz holds 1.02 electrons, and the two across it 0.84 each on average. These counts move charge from anions to cations, so they compare only between sites with like neighbours, and to about 0.03 electron. In our tests such counts followed large changes of a gradient, but not always those of about 10%. In a few test crystals an s electron was worth about +3.6 mm/s of shift, and a p electron −0.4."]}, "run_times": {"this_property": ["r²SCAN single point with electric field gradients (11 atoms, 10×10×10 k-mesh): 16 s on 16 vCPUs (AMD EPYC).", "r²SCAN single point with electric field gradients (11 atoms, 7×7×7 k-mesh): 28 s on 4 vCPUs (AMD EPYC).", "r²SCAN single point (11 atoms, 7×7×7 k-mesh): 37 s on 4 vCPUs (AMD EPYC).", "Together these used 8.6 vCPU-minutes."]}}